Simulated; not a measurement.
{"formula": "NaLaIn2Cl6", "space_group": "R3", "property": "refractive index and optical absorption", "method": {"name": "r²SCAN+rVV10 by independent particles, moved to HSE06's gap, without excitons, local fields, phonons or spin–orbit coupling", "program": "dft", "known_error": "In our tests on 54 crystals with direct gaps over 1.2 eV, it missed the refractive index measured below the gap by 3% on average, while Abbe numbers were about a quarter too high, and absorption near the edge was often only half the measured."}, "notes": ["r²SCAN+rVV10 misplaces the f levels of La, so the transitions from or to them are unreliable.", "The onsets rest on HSE06's gap, which is too narrow in such halides, and leave out excitons, which lower a real edge and so take back part of that error. In our tests on five, that gap lay from 1.5 eV under the measured edge of absorption to 0.3 above it.", "Coordinates of k are in the reciprocal axes of the conventional cell.", "The remaining notes are on the crystal's structure and ground state.", "The gap of a halide in r²SCAN+rVV10 is typically 25 to 35% too narrow, by our tests."], "caution": "Some of these results are doubtful; see the notes after them.", "structure": {"cell": {"a": 7.648, "c": 17.979}, "sites": [["Na", "3a", 0, 0, 0], ["La", "3a", 0, 0, 0.4968], ["In", "3a", 0, 0, 0.2689], ["In", "3a", 0, 0, 0.7734], ["Cl", "9b", 0.0894, 0.7301, 0.0641], ["Cl", "9b", 0.0936, 0.3568, 0.568]], "relaxed_in": "r²SCAN+rVV10", "starting_structure": "a calculated one from the Alexandria database"}, "values": {"refractive_index_at_long_wavelengths": 1.89, "electronic_permittivity": 3.57, "refractive_index_at_589_nm": 1.95, "birefringence_at_long_wavelengths": 0.011, "birefringence_at_589_nm": 0.009, "abbe_number": 20, "onset_of_direct_absorption_at_1_per_μm_eV": 4.4, "onset_above_band_gap_eV": 0.02, "onset_of_direct_absorption_at_10_per_μm_eV": 4.45, "direct_absorption_at_589_nm_per_μm": 0, "efficiency_of_an_ideal_solar_cell_0.5_μm_thick_by_direct_absorption_percent": 0.0}, "ground_state": {"method": "r²SCAN+rVV10", "program": "dft", "energy_above_hull_meV_per_atom": 74, "magnetic_order": "none"}, "notes_on_the_results": {"notes": ["Every transition is moved up by 0.60 eV, which makes the least direct gap 4.40 eV, as in HSE06. That is also its band gap, to within 0.02 eV.", "The transition across r²SCAN+rVV10's least direct gap, at a point near k = (0, 0, 1.33), is weak: its Kane energy 2|p|²/m is 0.84 eV, as a mean over polarisations (0.00 across c and 2.5 along c). The first transition at that point whose mean Kane energy is 1 eV or more lies 1.52 eV higher. But absorption is strong just above that gap, so the transition across the least direct gap doesn't describe the edge.", "The polarisations' onsets lie close together: their spread, from where one reaches 1 per μm to where all do, is 0.02 eV.", "Up to 11 eV, the mean ε₂, smoothed by 0.1 eV, has peaks of 3.5 at 5.1 eV, 6.8 at 6.3 eV, 4.7 at 7.1 eV and 4.4 at 9.3 eV.", "Spin–orbit coupling, which is left out, narrows the band gap by 0.06 eV, and may move the onsets by as much."]}, "run_times": {"this_property": ["HSE06 single point with band energies (10 atoms, 3×3×3 k-mesh, bands at 6 k-points): 35 s on 16 vCPUs (Intel Xeon).", "r²SCAN+rVV10 single point with independent-particle optics (10 atoms, 4×4×4 k-mesh, 110 bands, k·p interpolation between the k-points): 74 s on 4 vCPUs (Intel Xeon).", "r²SCAN+rVV10 single point with independent-particle optics (10 atoms, 4×4×4 k-mesh, 1 k-point for the optics, 38 empty bands): 41 s on 4 vCPUs (Intel Xeon).", "Together these used 17 vCPU-minutes."]}}